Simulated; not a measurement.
{"formula": "LaZnZr2N4", "space_group": "Cmcm", "property": "band gap", "method": {"name": "HSE06, without phonons or spin–orbit coupling", "program": "dft", "known_error": "In our tests HSE06 closed several narrow gaps, of up to 0.3 eV, and an optical one of 0.75 eV. A zero can also be false where the real crystal has a lower symmetry."}, "notes": ["The calculation keeps the crystal's symmetry, so it could miss a gap that needs orbitals or charges to order, or atoms to pair."], "values": {"band_gap_eV": 0.0}, "structure": {"cell": {"a": 3.345, "b": 11.13, "c": 11.267}, "sites": [["La", "4c", 0, 0.1063, 0.25], ["Zn", "4c", 0, 0.8383, 0.25], ["Zr", "8f", 0, 0.3708, 0.046], ["N", "4a", 0, 0, 0], ["N", "4c", 0, 0.4363, 0.25], ["N", "8f", 0, 0.2695, 0.6111]], "relaxed_in": "r²SCAN", "starting_structure": "a calculated one from the Alexandria database"}, "ground_state": {"method": "r²SCAN", "program": "dft", "energy_above_hull_meV_per_atom": 30, "band_gap_eV": 0.0, "magnetic_order": "none"}, "run_times": {"this_property": ["HSE06 single point with band energies (16 atoms, 96 k-points, bands at 5 k-points): 22 s on 16 vCPUs (AMD EPYC)."]}}